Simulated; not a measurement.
{"title": "HI breaking the Si–Si back bond of (*Si)₃SiI, on Si(111), with one H on each top Si atom", "sort": "cleavage of a back bond", "process": "chemical etching, by neutral molecules or atoms in a vacuum, with no ions, light or solvent", "equation": "(*Si)₃SiI + HI(g) → (*Si)₂SiI₂ + *SiH", "notation": "A star marks an atom that is bound to the rest of the solid, a dot a dangling bond, and (g) one molecule or atom in the gas.", "surface": "Si(111), with one H on each top Si atom. On the reacting Si atom, I took the place of H.", "molecules": ["HI, hydrogen iodide"], "series": [{"series": "A molecule breaks one of a surface atom's bonds (the proton's relay: none; the surface: Si(111), with one H on each top Si atom; the site: 1; the bond: to *Si (a back bond); the atom's end groups: I; the atom's bonds to the solid: 3)", "what_changes": "the etchant", "here": "HI"}, {"series": "A molecule breaks one of a surface atom's bonds (the etchant: HI; the proton's relay: none; the atom's end groups: I; the atom's bonds to the solid: 3; the kind of bond: one to the solid)", "what_changes": "the surface and its site, and where an atom has unlike bonds the one that breaks", "here": "Si(111), with one H on each top Si atom; site 1; (*Si)₃SiI; bond to *Si (a back bond)"}, {"series": "A molecule breaks one of a surface atom's bonds (the etchant: HI; the proton's relay: none; the surface: Si(111), with one H on each top Si atom; the site: 1; the atom's end groups at first: I; the kind of bond: one to the solid; the earlier steps' gas: HI)", "what_changes": "the number of earlier steps on that atom", "here": "0, (*Si)₃SiI, bond to *Si (a back bond)"}, {"series": "A molecule breaks one of a surface atom's bonds (the etchant: HX; the proton's relay: none; the surface: Si(111), with one H on each top Si atom; the site: 1; the bond: to *Si (a back bond); the atom's end groups: X; the atom's bonds to the solid: 3)", "what_changes": "the halogen X", "here": "I"}], "method": {"slab": "The slab was cut from the bulk crystal, with 3 bilayers and an H-capped back. The lowest bilayer and its H are held. For this record DFT relaxed all but the 27 held atoms of the slab's 72 (Si₅₄H₁₇I), in a periodic cell of 11.53 by 11.53 Å at 120° (1.15 nm²) that is 27.5 Å high. The cell's sides and the held atoms' places were set beforehand, with our DFT code, another plane-wave PAW code.", "dft": "Plane-wave PAW DFT in VASP 6.6.1, with a cutoff of 500 eV, a 2×2 mesh of k-points shifted from Γ by 0.5 and 0.5 of a step, Gaussian smearing of 0.01 eV and a dipole correction. Each gas is one molecule in a box, at the same cutoff. The PAW datasets are VASP's H_GW, I and Si, whose projectors are applied in real space on slabs. Structures were converged on r²SCAN+rVV10's own forces, to 0.03 eV/Å unless a doubt says otherwise, by our optimiser, in which a learned potential only chooses the next point. Each energy is then a single point from a fresh start, with its total moment held at a whole number. Where a closed shell on a slab had orbitals that polarise easily, or a narrow gap, a start with opposed moments was tried too, and a triplet if that won, if the gap was narrow or, in r²SCAN+rVV10, if one atom had filled and empty levels close together. A molecule with a small gap was tried at other total moments. Other methods began from r²SCAN+rVV10's moments, and on a slab kept an open shell's total. The lowest state is given, and that search can miss a lower one. The values in HSE06-D3(BJ), rev-vdW-DF2 and RPBE are such single points on r²SCAN+rVV10's structures, and not those methods' own minima or saddles. RPBE has no dispersion term, so can put a state that dispersion binds, as it does a large adsorbed molecule, far too high. Short launches in RPBE start each run, seed its spins, and print the charges of r²SCAN+rVV10's orbitals, which they then hold still. Their energies and forces, of which VASP can warn, aren't used. HSE06's exact exchange is on VASP's coarser grid (PRECFOCK = Fast), which by an estimate puts about 1% of such cases off by 0.02 to 0.05 eV, or over 10% of a small value.", "search": "Paths were searched with the potential PET-MAD (PET-MAD-S 1.6, learned from r²SCAN without spin), with D3(BJ) added. From 3 choices of reacting atoms it relaxed 100 poses with the bonds half made, tried to climb from 7 of them to saddles, and drove the bonds from 10 other starts, and found 12 paths, repeats included. 2 of the lowest paths were then tried in DFT. The record gives one that runs downhill from the gas if there is one, and otherwise the lowest, preferring those without side reactions. Each saddle has a negative curvature in DFT, and was followed down on both sides. A lower path, or another reaction altogether, may exist. Any barrier between the gas and the path's start wasn't searched for in DFT. Beside those counts, a second search from 27 new starts, with another learned potential, offered DFT one further path. The lowest product was also sought by a second search, from new starts.", "clusters": "A value “on a cluster” is the slab's in HSE06-D3(BJ), plus the named method's less HSE06-D3(BJ)'s on H16I2Si7, which is cut from each structure around the reacting atoms, with H on its 13 cut bonds. A gas is its own cluster. Those runs are PySCF's, all-electron and scalar-relativistic (X2C), with density fitting and no counterpoise correction. The functionals are in x2c-TZVPPall with added diffuse functions, and the VV10 and rVV10 terms are evaluated on densities that were converged without them. CCSD(T) is on restricted Hartree–Fock orbitals in x2c-TZVPPall, with a frozen core, and without the empty natural orbitals that MP2 and HSE06 hardly fill. MP2 adds those orbitals and the step to x2c-QZVPPall with diffuse functions, without extrapolating. Whatever the cluster leaves out, such as most of a molecule's binding by dispersion, stays the hybrid's. As a test of the cut, the change from r²SCAN+rVV10 to HSE06-D3(BJ) in the barrier differs by 0.00 eV between cluster and slab, or 0% of that value. In six steps of deposition, ωB97M-V's values on a cluster lay a mean 0.07 eV (6%) from its values on the whole slab in our DFT code, mostly binding more, and 0.19 eV (25%) for one adsorption.", "zero_point_terms": "They are harmonic, from the vibrations of 12 atoms at and around the reacting bonds, with all the others held. DFT's are from central differences of 0.03 Å, which soften the turning of an X–H, so that a free H₂'s or HF's reads up to about 200i cm⁻¹. "}, "known_errors": ["Where 17 saddles from the same search were set against experiments, mostly for small molecules on silicon and metals, r²SCAN+rVV10's energy from the gas was off by 0.38 eV on average (70% of their mean size), and too low in 16. Against seven measured activation energies of eliminations from silanes, halodisilanes and germanes in the gas, r²SCAN+rVV10 with zero-point terms was off by 0.18 eV on average (8%), and missed our mark on the changes between like reactions (0.28 eV off, or about 100% of their mean size). On those molecules ωB97M-V (7%) and CCSD(T) (5%) met our marks. The highest step of one atom's removal didn't predict the measured activation energies of eight whole etches of Si and SiO₂, and missed our mark. Three of those, all by halogens or their atoms, had a stage for which no path to a stable product was found, and the other five were off by 0.8 eV on average (about 80%). These checks, and any counts of repeated searches, are from calculations in our DFT code, another code. The quickest 26 of 28 steps that were searched afresh in both codes had the same sort of outcome, though in one a search found only a part of the path. Their r²SCAN+rVV10 barriers and other energies differed by a mean 0.018 eV (under 2%), and by at most 0.05 eV but for two reaction energies (0.13 and 0.28 eV), whose searches probably found different products. The other 2 weren't compared.", "In a random 44 steps with a whole barrier, a harder search from another seed moved that by a mean 0.04 eV (3%), and lowered no highest saddle by over 0.05 eV, but in two it found only a barrier 0.3 or 0.5 eV (5 or 48%) higher. Of eight with a partial or stray path, it lowered one by 1.05 eV (75% of those barriers' mean). Of 11 with no barrier, it gave a saddle in one. ", "Energies are electronic ones, extrapolated to no smearing, with no zero-point, thermal or entropy terms and no spin–orbit coupling. They hold for this slab and coverage, and the slab's size wasn't varied for this case."], "reacting_bonds": {"mechanism_searched": "The reacting Si atom gains I, and the Si atom from which it parts gains H.", "site_and_mechanism": "directly", "bonds_to_form": ["Si46–I73", "Si37–H74"], "bonds_to_break": ["I73–H74", "Si46–Si37"]}, "outcome": "Two saddles were found on the path.", "values": [{"quantity": "barrier", "definition": "The energy of saddle 2 less that of the path's start. It's the path's largest rise from a minimum to a later saddle.", "eV": {"r²SCAN+rVV10": 2.12, "CCSD(T) on a cluster": 2.29, "HSE06-D3(BJ)": 2.17, "rev-vdW-DF2": 1.97, "RPBE": 2.33, "ωB97M-V on a cluster": 2.13}, "agreement": "The slab's 3 methods with dispersion span 0.20 eV, or 9% of r²SCAN+rVV10's value.", "zero_point_term_to_add_eV": {"r²SCAN+rVV10": -0.01}}, {"quantity": "saddle's energy from the gas", "definition": "The energy of saddle 2 less that of the reactants apart. It's negative where the saddle lies below the gas's level.", "eV": {"r²SCAN+rVV10": 1.92, "CCSD(T) on a cluster": 2.06, "HSE06-D3(BJ)": 1.87, "rev-vdW-DF2": 1.74, "RPBE": 2.39, "ωB97M-V on a cluster": 1.9}, "agreement": "The slab's 3 methods with dispersion agree on the sign, and span 0.18 eV, or 9% of r²SCAN+rVV10's value. RPBE, without dispersion, has the same sign as r²SCAN+rVV10.", "zero_point_term_to_add_eV": {"r²SCAN+rVV10": 0.01}}, {"quantity": "reverse barrier", "definition": "The energy of saddle 2 less that of the path's end. It's the largest such rise on the way back from the path's end.", "eV": {"r²SCAN+rVV10": 1.15, "CCSD(T) on a cluster": 1.36, "HSE06-D3(BJ)": 1.28, "rev-vdW-DF2": 1.11, "RPBE": 1.06, "ωB97M-V on a cluster": 1.31}, "agreement": "The slab's 3 methods with dispersion span 0.17 eV, or 15% of r²SCAN+rVV10's value.", "zero_point_term_to_add_eV": {"r²SCAN+rVV10": -0.06}}, {"quantity": "largest rise", "definition": "Each method's own largest rise from one state to a later one, between the reactants and the products, among the states that it calculated. In r²SCAN+rVV10 it's from the path's start to saddle 2.", "eV": {"r²SCAN+rVV10": 2.12, "CCSD(T) on a cluster": 2.29, "HSE06-D3(BJ)": 2.17, "rev-vdW-DF2": 1.97, "RPBE": 2.39, "ωB97M-V on a cluster": 2.13}, "agreement": "The slab's 3 methods with dispersion span 0.20 eV, or 9% of r²SCAN+rVV10's value.", "zero_point_term_to_add_eV": {"r²SCAN+rVV10": -0.01}}, {"quantity": "adsorption energy", "definition": "The energy of the path's start less that of the reactants apart. It's negative where the gas binds, before it reacts. Only places near the reacting sites were searched.", "eV": {"r²SCAN+rVV10": -0.2, "CCSD(T) on a cluster": -0.23, "HSE06-D3(BJ)": -0.31, "rev-vdW-DF2": -0.23, "RPBE": 0.06, "ωB97M-V on a cluster": -0.24}, "agreement": "The slab's 3 methods with dispersion agree on the sign, and span 0.11 eV, or 55% of r²SCAN+rVV10's value. RPBE, without dispersion, has the opposite sign to r²SCAN+rVV10.", "zero_point_term_to_add_eV": {"r²SCAN+rVV10": 0.02}}, {"quantity": "reaction energy", "definition": "The energy of the path's end less that of the reactants apart. It's negative where the step releases energy. The product is the minimum in which this path ends, and may not be the lowest.", "eV": {"r²SCAN+rVV10": 0.76, "CCSD(T) on a cluster": 0.71, "HSE06-D3(BJ)": 0.59, "rev-vdW-DF2": 0.62, "RPBE": 1.33, "ωB97M-V on a cluster": 0.59}, "agreement": "The slab's 3 methods with dispersion agree on the sign, and span 0.17 eV, or 22% of r²SCAN+rVV10's value. RPBE, without dispersion, has the same sign as r²SCAN+rVV10.", "zero_point_term_to_add_eV": {"r²SCAN+rVV10": 0.07}}], "rate_constants": {"about": "log₁₀ of rates in s⁻¹ over one saddle at one site, by harmonic transition-state theory. Each takes its method's energies, and r²SCAN+rVV10's quantum vibrations of the atoms that the zero-point terms cover, with those under 50 cm⁻¹ raised to that. The spread is that of the methods with dispersion. It isn't the whole error, since tunnelling, other paths, anharmonic motion and the other atoms' entropy are left out. None is given where a barrier is too low for the theory, or from a molecule that the method binds by under 3kT. They haven't been checked against measurements, and aren't rates of growth or etching.", "tables": [{"of": "From the gas over saddle 2. It's for a free site and an ideal gas at 1 Torr, and holds while adsorbed molecules mostly desorb again. None is given where they would mostly fill the site.", "rates": [{"celsius": 25, "log10_per_second": {"r²SCAN+rVV10": -30.2, "CCSD(T) on a cluster": -32.7, "HSE06-D3(BJ)": -29.4, "rev-vdW-DF2": -27.2, "RPBE": -38.3, "ωB97M-V on a cluster": -29.9}, "spread_in_decades": 5.5}, {"celsius": 250, "log10_per_second": {"r²SCAN+rVV10": -16.0, "CCSD(T) on a cluster": -17.4, "HSE06-D3(BJ)": -15.6, "rev-vdW-DF2": -14.3, "RPBE": -20.6, "ωB97M-V on a cluster": -15.8}, "spread_in_decades": 3.1}, {"celsius": 600, "log10_per_second": {"r²SCAN+rVV10": -8.4, "CCSD(T) on a cluster": -9.2, "HSE06-D3(BJ)": -8.1, "rev-vdW-DF2": -7.3, "RPBE": -11.1, "ωB97M-V on a cluster": -8.2}, "spread_in_decades": 1.9}]}, {"of": "From the path's start over saddle 2. The molecule can desorb instead, so this doesn't rank gases by how readily they react.", "rates": [{"celsius": 25, "log10_per_second": {"r²SCAN+rVV10": -23.4, "CCSD(T) on a cluster": -26.2, "HSE06-D3(BJ)": -24.3, "rev-vdW-DF2": -20.8, "RPBE": null, "ωB97M-V on a cluster": -23.6}, "spread_in_decades": 5.4}, {"celsius": 250, "log10_per_second": {"r²SCAN+rVV10": -8.0, "CCSD(T) on a cluster": -9.7, "HSE06-D3(BJ)": -8.6, "rev-vdW-DF2": -6.6, "RPBE": null, "ωB97M-V on a cluster": -8.2}, "spread_in_decades": 3.1}, {"celsius": 600, "log10_per_second": {"r²SCAN+rVV10": null, "CCSD(T) on a cluster": null, "HSE06-D3(BJ)": -0.2, "rev-vdW-DF2": null, "RPBE": null, "ωB97M-V on a cluster": null}}]}, {"of": "Backwards from the path's end over saddle 2.", "rates": [{"celsius": 25, "log10_per_second": {"r²SCAN+rVV10": -5.5, "CCSD(T) on a cluster": -8.9, "HSE06-D3(BJ)": -7.7, "rev-vdW-DF2": -4.8, "RPBE": -3.9, "ωB97M-V on a cluster": -8.1}, "spread_in_decades": 4.1}, {"celsius": 250, "log10_per_second": {"r²SCAN+rVV10": 2.7, "CCSD(T) on a cluster": 0.7, "HSE06-D3(BJ)": 1.4, "rev-vdW-DF2": 3.1, "RPBE": 3.6, "ωB97M-V on a cluster": 1.2}, "spread_in_decades": 2.4}, {"celsius": 600, "log10_per_second": {"r²SCAN+rVV10": 7.1, "CCSD(T) on a cluster": 5.9, "HSE06-D3(BJ)": 6.3, "rev-vdW-DF2": 7.3, "RPBE": 7.6, "ωB97M-V on a cluster": 6.2}, "spread_in_decades": 1.4}]}]}, "notes": ["A separate search over sites and conformers found no product of this equation alone that lies more than 0.05 eV below this path's."], "states": {"about": "All of these are r²SCAN+rVV10's, unless a key names another method. An atom's number is its place in the cell, and a bonded neighbour is any atom within about 1.3 times the sum of the covalent radii, which at a saddle can be a mere contact. Energies count from the surface before the step, with any arriving gas far away. An imaginary wavenumber is from DFT's curvature along a direction that the optimiser's model gave, so its size is roughly a lower limit. Stiff vibrations are the harmonic ones above 1300 cm⁻¹, of the atoms around the reacting bonds alone. A slab's gap and edges are those of the whole thin slab at its k-points, surface states and underside included, so they aren't the material's own. Those points omit Γ, so they can overstate even the slab's gap, and serve only to compare states. Where a molecule has no bound empty level, its LUMO is a state of its box. The dipole is the whole cell's, and is positive where its positive end is on top. Bader's charges are left out where their basins were doubtful, and on a slab with covalent bonds between like atoms, where their signs can mislead. Hirshfeld's are on another scale, and are usually several times smaller. ", "in_order": [{"state": "the surface before the step", "is": "a minimum", "lengths_Å": {"Si46–Si37": 2.34}, "stiff_vibrations_per_cm": [2149, 2155], "bonded_neighbours_Å": {"Si37": "Si46 2.34, Si50 2.35, Si49 2.35, Si31 2.35", "Si46": "Si45 2.34, Si43 2.34, Si37 2.34, I72 2.48"}, "hirshfeld_charges_e": {"Si37": -0.01, "Si46": 0.05}, "gap_eV": {"r²SCAN+rVV10": 1.43, "HSE06-D3(BJ)": 1.85}, "band_edges_from_the_vacuum_eV": {"r²SCAN+rVV10": {"highest_filled": -5.22, "lowest_empty": -3.8}, "HSE06-D3(BJ)": {"highest_filled": -5.48, "lowest_empty": -3.63}}, "dipole_e_Å": -0.11}, {"state": "the arriving gas", "is": "a molecule of HI", "lengths_Å": {"I73–H74": 1.61}, "stiff_vibrations_per_cm": [2345], "bonded_neighbours_Å": {"I73": "H74 1.61", "H74": "I73 1.61"}, "hirshfeld_charges_e": {"I73": -0.04, "H74": 0.04}, "homo_lumo_gap_eV": {"r²SCAN+rVV10": 5.61, "HSE06-D3(BJ)": 6.2}}, {"state": "the path's start", "is": "a minimum", "energy_eV": -0.2, "lengths_Å": {"Si46–I73": 5.84, "Si37–H74": 4.12, "I73–H74": 1.63, "Si46–Si37": 2.34}, "stiff_vibrations_per_cm": [2162, 2164, 2179], "bonded_neighbours_Å": {"Si37": "Si46 2.34, Si50 2.35, Si49 2.35, Si31 2.35", "Si46": "Si37 2.34, Si45 2.34, Si43 2.34, I72 2.50", "I73": "H74 1.63", "H74": "I73 1.63"}, "hirshfeld_charges_e": {"Si37": -0.01, "Si46": 0.05, "I73": -0.02, "H74": 0.01}, "gap_eV": {"r²SCAN+rVV10": 1.43, "HSE06-D3(BJ)": 1.85}, "dipole_e_Å": -0.21}, {"state": "saddle 1", "is": "a saddle", "energy_eV": 1.75, "lengths_Å": {"Si46–I73": 4.08, "Si37–H74": 1.67, "I73–H74": 2.57, "Si46–Si37": 2.79}, "angles_deg": {"H74–I73–Si46": 14, "Si37–Si46–I73": 55, "I73–H74–Si37": 104, "Si46–Si37–H74": 35}, "imaginary_wavenumber_per_cm": 299, "stiff_vibrations_per_cm": [1447, 2217, 2219], "bonded_neighbours_Å": {"Si37": "H74 1.67, Si50 2.34, Si49 2.34, Si31 2.51, Si46 2.79", "Si46": "H74 1.71, Si43 2.33, Si45 2.33, Si37 2.79, I72 2.44", "I73": "none", "H74": "Si37 1.67, Si46 1.71"}, "hirshfeld_charges_e": {"Si37": 0.09, "Si46": 0.12, "I73": -0.28, "H74": -0.05}, "gap_eV": {"r²SCAN+rVV10": 1.17, "HSE06-D3(BJ)": 1.64}, "dipole_e_Å": -0.63}, {"state": "intermediate 1", "is": "a minimum", "energy_eV": 1.67, "lengths_Å": {"Si46–I73": 4.39, "Si37–H74": 1.61, "I73–H74": 3.18, "Si46–Si37": 3.1}, "other_bonds_since_the_reactants": "Si46–H74 formed"}, {"state": "saddle 2", "is": "a saddle", "energy_eV": 1.92, "lengths_Å": {"Si46–I73": 3.64, "Si37–H74": 1.58, "I73–H74": 3.05, "Si46–Si37": 3.2}, "angles_deg": {"H74–I73–Si46": 26, "Si37–Si46–I73": 59, "I73–H74–Si37": 88, "Si46–Si37–H74": 3}, "stiff_vibrations_per_cm": [1908, 2231, 2233], "bonded_neighbours_Å": {"Si37": "H74 1.58, Si50 2.32, Si49 2.32, Si31 2.43", "Si46": "H74 1.62, Si45 2.34, Si43 2.34, I72 2.44", "I73": "none", "H74": "Si37 1.58, Si46 1.62"}, "hirshfeld_charges_e": {"Si37": 0.1, "Si46": 0.17, "I73": -0.33, "H74": -0.09}, "gap_eV": {"r²SCAN+rVV10": 0.6, "HSE06-D3(BJ)": 1.08}, "dipole_e_Å": -0.63}, {"state": "the path's end", "is": "a minimum", "energy_eV": 0.76, "lengths_Å": {"Si46–I73": 2.5, "Si37–H74": 1.51, "I73–H74": 3.02, "Si46–Si37": 3.43}, "stiff_vibrations_per_cm": [2016, 2182, 2184], "bonded_neighbours_Å": {"Si37": "H74 1.51, Si31 2.33, Si50 2.33, Si49 2.33", "Si46": "Si45 2.40, Si43 2.40, I73 2.50, I72 2.55", "I73": "Si46 2.50", "H74": "Si37 1.51"}, "hirshfeld_charges_e": {"Si37": 0.04, "Si46": 0.12, "I73": 0.02, "H74": -0.1}, "gap_eV": {"r²SCAN+rVV10": 1.47, "HSE06-D3(BJ)": 1.89}, "dipole_e_Å": -0.18}]}, "structures": {"about": "Positions in Å of the reacting groups and the atoms that hold them, with the vacuum along +z. The minima and saddles are r²SCAN+rVV10's. The slab is periodic in its plane, so two bonded atoms may be printed a cell apart.", "the path's start": "Si31 5.77 5.55 11.41; Si37 5.79 5.56 13.76; Si43 1.91 5.56 13.76; Si45 3.85 2.20 13.76; Si46 3.85 4.44 14.46; Si49 7.69 4.43 14.53; Si50 5.76 7.77 14.53; I72 3.85 4.44 16.95; I73 7.40 6.43 18.64; H74 6.15 5.74 17.86", "saddle 1": "Si31 5.73 5.53 11.57; Si37 5.96 5.66 14.06; Si43 1.90 5.61 13.74; Si45 3.88 2.17 13.74; Si46 3.60 4.29 14.67; Si49 7.85 4.37 14.60; Si50 5.79 7.93 14.60; I72 2.96 3.92 17.00; I73 6.19 5.79 17.45; H74 4.98 5.09 15.30", "saddle 2": "Si31 5.79 5.56 11.49; Si37 6.01 5.68 13.91; Si43 1.82 5.56 13.80; Si45 3.81 2.13 13.81; Si46 3.37 4.16 14.87; Si49 7.81 4.37 14.60; Si50 5.77 7.89 14.60; I72 2.53 3.69 17.11; I73 5.77 5.48 17.27; H74 4.73 4.94 14.45", "the path's end": "Si31 5.81 5.57 11.34; Si37 5.85 5.59 13.67; Si43 1.84 5.51 13.94; Si45 3.77 2.16 13.95; Si46 3.23 4.08 15.28; Si49 7.70 4.42 14.47; Si50 5.76 7.78 14.47; I72 1.80 3.26 17.22; I73 4.90 5.03 16.88; H74 4.56 4.85 13.88"}, "run_times": ["search for the step's paths with the learned potential PET-MAD and D3(BJ) (74 atoms): 705 s on 16 vCPUs (AMD EPYC).", "starts for a second search with the learned potential PET-MAD and D3(BJ) (74 atoms): 256 s on 8 vCPUs (Intel Xeon).", "searches for saddles and their ends with a learned potential, and not DFT (74 atoms): 43 s on one shared H100.", "single points on a second search's paths with the learned potential PET-MAD and D3(BJ) (74 atoms): 19 s on 4 vCPUs (AMD EPYC).", "search for the lowest product with the learned potential PET-MAD and D3(BJ) (74 atoms): 126 s on 16 vCPUs (AMD EPYC).", "first guesses at the step's saddles with the learned potential PET-MAD and D3(BJ) (74 atoms): 163 s on 16 vCPUs (AMD EPYC).", "relaxations with a learned potential, and not DFT (74 atoms): 35 s on one shared H100.", "checks of the proposed structures with the learned potential PET-MAD and D3(BJ) (74 atoms): 11 s on 8 vCPUs (AMD EPYC).", "single points of a molecule or a capped cluster in HSE06-D3(BJ), ωB97M-V, r²SCAN+rVV10, in a triple-zeta basis, in PySCF, 2 runs (2 to 23 atoms): 15 to 291 s each on 8 vCPUs (Intel Xeon).", "CCSD(T) of a molecule or a capped cluster in a triple-zeta basis, with MP2 in a quadruple-zeta one, in PySCF (23 atoms): 977 s on 16 vCPUs (AMD EPYC).", "CCSD(T) of a molecule or a capped cluster in a triple-zeta basis, with MP2 in a quadruple-zeta one, in PySCF (2 atoms): 11 s on 8 vCPUs (Intel Xeon).", "single points of a molecule or a capped cluster in HSE06-D3(BJ), ωB97M-V, r²SCAN+rVV10, in a triple-zeta basis, in PySCF, 4 runs (25 atoms): 247 to 326 s each on 16 vCPUs (AMD EPYC, Intel Xeon).", "CCSD(T) of a molecule or a capped cluster in a triple-zeta basis, with MP2 in a quadruple-zeta one, in PySCF, in which at least one calculation stopped for want of memory, 4 runs (25 atoms): 109 to 155 s each on 16 vCPUs (AMD EPYC, Intel Xeon).", "CCSD(T) of a molecule or a capped cluster in a triple-zeta basis, with MP2 in a quadruple-zeta one, in PySCF, 4 runs (25 atoms): 1,616 to 2,325 s each on 32 vCPUs (AMD EPYC, Intel Xeon)."]}